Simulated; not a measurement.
{"formula": "La2ZnBi4", "space_group": "P-4m2", "property": "plasma frequency and Fermi velocity", "method": {"name": "r²SCAN+rVV10", "program": "The DFT code and BoltzTraP2 26.3.1", "known_error": "In our tests on 28 metals, its plasma frequencies missed the measured ones by 13% in the median and were mostly too high, most of all in the magnets Fe and FeSn, at 1.7 and 2.6 times the measured."}, "notes": ["BoltzTraP2 interpolated the bands from 600 irreducible k-points. The sums over the Fermi surface are at 300 K, without spin–orbit coupling. The plasma frequency is Drude's, unscreened. All electrons are taken to have one mean free path λ, which isn't calculated. Correlations that make electrons heavier are left out."], "values": {"plasma_frequency_eV": 4.71, "rms_fermi_velocity_1e5_m_per_s": 9.23, "resistivity_times_mean_free_path_1e-16_ohm_m2": 23.0, "lowest_plasma_frequency_eV": 2.2, "highest_plasma_frequency_eV": 5.55, "resistivity_times_mean_free_path_along_best_axis_1e-16_ohm_m2": 17.4, "resistivity_times_mean_free_path_along_worst_axis_1e-16_ohm_m2": 64.8}, "structure": {"cell": {"a": 4.578, "c": 10.152}, "sites": [["La", "2g", 0, 0.5, 0.2398], ["Zn", "1a", 0, 0, 0], ["Bi", "1c", 0.5, 0.5, 0.5], ["Bi", "1d", 0, 0, 0.5], ["Bi", "2g", 0, 0.5, 0.8482]], "relaxed_in": "r²SCAN+rVV10", "starting_structure": "a calculated one from the Materials Project"}, "ground_state": {"method": "r²SCAN+rVV10", "program": "dft", "energy_above_hull_meV_per_atom": 0, "magnetic_order": "none"}, "notes_on_the_results": {"notes": ["The plasma frequency is 5.55 eV in the ab plane and 2.20 along c, with a root mean square of 4.71. On their own k-mesh, these sums have 0.30 states per eV and atom at the Fermi level.", "The resistivity times λ is 17.4 × 10⁻¹⁶ Ω m² in the ab plane and 64.8 along c, with a harmonic mean of 23.0."]}, "run_times": {"this_property": ["r²SCAN+rVV10 single point with band energies (7 atoms, 216 k-points, bands at 50 k-points): 32 s on 4 vCPUs (AMD EPYC).", "r²SCAN+rVV10 single point with band energies, 6 runs (7 atoms, 216 k-points): from 15 s (bands at 105 k-points) to 41 s (bands at 600 k-points) on 16 vCPUs (AMD EPYC), summing to 2.7 min.", "BoltzTraP2, band interpolation and Boltzmann transport, 4 runs (7 atoms, 5 bands): from 5 s (105 irreducible k-points) to 7 s (252 irreducible k-points) on 4 vCPUs (AMD EPYC), summing to 24 s.", "Together these used 47 vCPU-minutes."]}}